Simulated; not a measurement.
{"material": "amorphous B₆₃N₂₀H₁₇ at 2.378 g/cm³", "family": "covalent amorphous films", "design": {"base": "B", "second": "N", "second_percent": 20, "third": "H", "third_percent": 17, "fourth": null, "fourth_percent": 0, "packing": 89}, "nominal_atomic_percent": {"B": 63.0, "H": 17.0, "N": 20.0}, "method": "One cell of this glass, which learned potentials quenched from the melt and DFT then relaxed. One cell's values scatter about the glass's. Springs hindered gas molecules from forming while it was hot, and where there is Si they also hinder any O from bonding to C or H. The density is an input. So fast a quench leaves far more dangling bonds than a real film has, and the composition may really crystallise or unmix. VASP then calculated the cells in r²SCAN+rVV10 at one k-point, without spin. A cell counts as relaxed if no force is over 0.15 eV/Å. A learned potential proposes how the ions follow a strain or a field, and directions in which it slides are pinned. That can leave one cell's modulus a fifth too high. The moduli are Voigt's averages, an upper bound. Neighbours are counted within 0.4 Å of the sum of their covalent radii but not across four-membered rings, and their means are over the atoms other than hydrogen. The mean bond length averages each kind of bond's median, and leaves out bonds to hydrogen. The formation energy is from the elements' crystals and molecules, whose runs had their own cutoff and k-meshes, with no correction. The electrons' responses are plain r²SCAN's. The spectrum is of independent electrons on a finer mesh, with the empty bands raised by HSE06's shift. The index is at 633 nm, from ε∞ in a finite field, with that spectrum's dispersion. A defect's absorption can pull a cell's index below √ε∞.", "check_against_measurements": {"summary": "Against measurements on deposited films, at their measured densities, this method's mean error, and its root-mean-square error in a change, were: Young's modulus 15% high and 31% (9 cases, and 4 with no value); index 31% high and 76% (10 cases, and 7 with no value); dielectric constant κ 4% low and 23% (13 cases, and 1 with no value). Over amorphous materials of all sorts, they were 1% high and 2% for 50 bond lengths, and 1% high and 13% for 53 coordination numbers. The index did no better than predicting no change. No formation energy or thermal conductivity was compared.", "properties": {"Young's modulus": {"bar": "missed, with an error in a change of 31%, against a bar of 22% and 143% for predicting no change", "least_change_taken_as_resolved": "37%"}, "dielectric constant κ": {"bar": "missed, with an error in a change of 23%, against a bar of 15% and 40% for predicting no change", "least_change_taken_as_resolved": "27%"}, "mean bond length": {"bar": "missed, with an error in a change of 2.7% among films, against a bar of 2% and 22% for predicting no change", "least_change_taken_as_resolved": "4%"}, "mean coordination number": {"bar": "missed, with an error in a change of 13% (15% among films), against a bar of 10% and 69% for predicting no change", "least_change_taken_as_resolved": "17%"}}, "failed": {"refractive index": "an error in a change of 76%, against a bar of 3.5% and 18% for predicting no change"}}, "caution": "Some of these results are doubtful; see the notes after them.", "atoms_in_the_cell": {"B": 72, "H": 19, "N": 23}, "density_g_per_cm3": 2.378, "youngs_modulus_gpa": 350.556, "mean_coordination": 4.8, "mean_bond_length_angstrom": 1.686, "formation_energy_ev_per_atom": -0.269, "pressure_gpa": 4.574, "bulk_modulus_gpa": 192.866, "shear_modulus_gpa": 146.423, "failures": [], "structure_from_the_learned_potential": {"cubic_cell_side_angstrom": 9.212, "positions_angstrom": {"B": [[3.425, 3.655, 8.622], [5.028, 6.465, 0.187], [7.228, 8.475, 0.223], [1.056, 1.302, 7.391], [4.799, 3.948, 7.579], [7.969, 1.004, 2.119], [0.598, 2.461, 0.857], [5.708, 4.006, 1.034], [2.644, 4.558, 1.792], [1.488, 7.573, 2.729], [0.876, 5.522, 5.072], [5.096, 2.434, 1.341], [1.304, 5.371, 0.906], [6.276, 8.547, 1.665], [3.75, 2.183, 0.294], [9.209, 9.027, 1.734], [1.156, 5.325, 8.271], [5.572, 9.102, 9.121], [7.992, 2.094, 0.663], [6.502, 2.681, 0.26], [4.092, 8.028, 0.157], [1.986, 4.017, 7.71], [3.912, 6.784, 1.382], [0.045, 6.517, 7.988], [6.235, 4.121, 8.583], [5.897, 2.609, 7.81], [5.514, 6.818, 5.609], [3.965, 3.819, 1.059], [7.745, 6.941, 7.01], [3.276, 6.132, 4.697], [2.357, 6.4, 1.814], [5.165, 4.248, 4.602], [4.201, 2.252, 7.801], [0.897, 0.653, 0.687], [3.047, 7.41, 6.472], [2.449, 8.382, 8.935], [2.132, 9.206, 7.533], [5.51, 6.93, 1.926], [0.608, 2.905, 7.851], [4.732, 4.843, 9.087], [7.764, 7.008, 8.759], [7.997, 8.609, 6.525], [5.207, 7.666, 8.094], [3.199, 1.349, 6.685], [3.956, 8.691, 4.412], [2.637, 3.745, 4.426], [8.802, 0.725, 4.948], [1.557, 3.811, 0.137], [1.668, 8.423, 1.182], [0.11, 7.414, 6.469], [0.059, 1.507, 8.783], [1.474, 6.945, 0.039], [4.541, 8.37, 1.838], [8.668, 2.599, 2.14], [6.866, 6.812, 0.937], [4.518, 1.913, 4.703], [8.348, 0.418, 0.43], [6.8, 5.882, 2.381], [5.279, 1.517, 9.02], [7.55, 4.986, 4.844], [0.602, 9.143, 6.528], [6.853, 8.231, 7.819], [6.881, 2.445, 5.181], [6.415, 0.11, 4.217], [2.44, 9.169, 2.62], [0.599, 1.381, 2.357], [1.852, 2.662, 6.636], [0.168, 3.129, 5.043], [1.733, 7.485, 7.545], [1.984, 1.271, 4.576], [1.475, 7.904, 4.497], [5.37, 6.793, 3.591]], "H": [[3.402, 0.235, 7.309], [7.79, 2.592, 7.118], [8.348, 3.57, 2.72], [4.354, 6.094, 7.22], [6.516, 5.375, 6.687], [7.184, 4.741, 8.256], [8.516, 7.619, 3.177], [5.184, 1.903, 2.382], [2.244, 2.766, 2.67], [8.591, 5.838, 3.307], [2.89, 1.468, 0.641], [4.613, 4.496, 6.56], [7.054, 1.184, 6.916], [1.119, 3.908, 2.998], [8.892, 6.993, 1.711], [0.213, 5.279, 1.394], [8.86, 3.524, 7.53], [6.307, 4.585, 1.999], [8.019, 8.036, 4.6]], "N": [[2.951, 7.603, 4.994], [6.907, 2.195, 6.794], [4.099, 3.299, 4.533], [6.52, 3.895, 4.833], [8.411, 2.083, 4.94], [5.859, 1.443, 4.679], [9.168, 7.701, 2.401], [4.5, 7.045, 6.823], [9.028, 4.528, 5.121], [5.445, 8.011, 4.526], [1.634, 2.723, 5.102], [6.884, 0.16, 2.712], [2.13, 3.765, 2.943], [0.983, 0.153, 5.036], [4.759, 5.781, 4.535], [1.835, 1.164, 3.099], [7.61, 5.768, 3.535], [3.81, 8.935, 2.946], [3.441, 0.926, 5.123], [0.542, 6.926, 5.139], [2.297, 5.165, 4.864], [7.709, 8.923, 5.003], [6.866, 6.107, 6.06]]}}, "structure_relaxed_by_dft": {"cubic_cell_side_angstrom": 9.212, "positions_angstrom": {"B": [[3.4, 3.667, 8.592], [4.968, 6.451, 0.234], [7.188, 8.521, 0.207], [1.035, 1.348, 7.352], [4.787, 3.963, 7.553], [7.992, 1.001, 2.126], [0.564, 2.562, 0.767], [5.706, 3.988, 1.024], [2.608, 4.46, 1.751], [1.462, 7.532, 2.817], [0.888, 5.524, 5.12], [5.082, 2.392, 1.28], [1.316, 5.374, 0.894], [6.277, 8.568, 1.662], [3.726, 2.166, 0.241], [0.019, 9.058, 1.796], [1.195, 5.398, 8.272], [5.587, 9.088, 8.977], [7.988, 2.083, 0.659], [6.503, 2.657, 0.209], [4.06, 8.069, 0.217], [1.962, 4.08, 7.69], [3.871, 6.811, 1.446], [0.002, 6.541, 8.016], [6.218, 4.137, 8.558], [5.899, 2.631, 7.759], [5.515, 6.814, 5.613], [3.969, 3.779, 1.038], [7.721, 6.957, 7.011], [3.29, 6.133, 4.713], [2.272, 6.449, 1.825], [5.18, 4.251, 4.56], [4.17, 2.281, 7.746], [0.963, 0.416, 0.617], [3.051, 7.372, 6.485], [2.395, 8.398, 8.961], [2.102, 0.051, 7.579], [5.499, 6.943, 1.913], [0.603, 2.895, 8.05], [4.717, 4.831, 9.071], [7.755, 7.053, 8.759], [7.983, 8.631, 6.524], [5.192, 7.561, 8.098], [3.263, 1.264, 6.677], [3.976, 8.694, 4.458], [2.649, 3.76, 4.435], [8.812, 0.729, 4.89], [1.623, 3.866, 0.134], [1.755, 8.288, 1.26], [0.103, 7.433, 6.483], [0.16, 1.43, 8.839], [1.39, 6.914, 9.204], [4.538, 8.373, 1.924], [8.735, 2.611, 2.095], [6.872, 6.862, 0.959], [4.525, 1.923, 4.698], [8.376, 0.356, 0.447], [6.848, 6.101, 2.484], [5.252, 1.503, 8.927], [7.575, 4.998, 4.834], [0.627, 9.154, 6.533], [6.808, 8.261, 7.801], [6.893, 2.46, 5.14], [6.417, 0.116, 4.219], [2.463, 9.172, 2.669], [0.596, 1.356, 2.402], [1.775, 2.725, 6.655], [0.161, 3.136, 5.029], [1.693, 7.554, 7.505], [1.996, 1.277, 4.597], [1.497, 7.91, 4.523], [5.362, 6.796, 3.587]], "H": [[3.412, 0.188, 7.351], [7.803, 2.614, 7.089], [8.435, 3.571, 2.713], [4.356, 6.014, 7.165], [6.524, 5.355, 6.648], [7.156, 4.783, 8.232], [8.512, 7.648, 3.214], [5.169, 1.85, 2.317], [2.212, 2.748, 2.727], [8.652, 5.611, 3.17], [2.833, 1.496, 0.604], [4.626, 4.512, 6.528], [7.059, 1.201, 6.874], [1.072, 3.902, 3.012], [8.879, 7.032, 1.752], [0.185, 5.302, 1.317], [8.837, 3.485, 7.725], [6.254, 4.556, 1.952], [8.046, 8.029, 4.618]], "N": [[2.967, 7.608, 5.028], [6.926, 2.217, 6.75], [4.1, 3.305, 4.513], [6.537, 3.91, 4.796], [8.422, 2.088, 4.879], [5.863, 1.449, 4.671], [9.179, 7.727, 2.453], [4.496, 6.993, 6.834], [9.038, 4.526, 5.156], [5.443, 8.013, 4.54], [1.654, 2.732, 5.133], [6.887, 0.165, 2.714], [2.084, 3.766, 2.949], [0.997, 0.155, 5.043], [4.76, 5.781, 4.524], [1.847, 1.174, 3.112], [7.707, 5.758, 3.515], [3.826, 8.974, 3.008], [3.45, 0.925, 5.156], [0.557, 6.925, 5.166], [2.317, 5.168, 4.897], [7.726, 8.924, 5.007], [6.865, 6.111, 6.038]]}}, "notes_on_the_results": {"known_limit": "A later test found that the cells of amorphous B₆₃N₂₀H₁₇ at 2.378 g/cm³ (a packing of 89) have partly unmixed. On average, N is 38% of the atoms in a cell's richer half and 3% in the other, where a random mix would give about 26% and 14%. The means over the cells may therefore depend on their size, and needn't be a uniform film's. "}, "run_times": ["melt and quenches on learned NEPs in LAMMPS, and an anneal on PET-MAD-S 1.6, 6 runs (114 to 116 atoms): 4,478 to 5,058 s each on 4 vCPUs (Intel Xeon).", "r²SCAN+rVV10 relaxation in VASP, 5 runs (114 to 116 atoms): 495 to 1,157 s each on 16 vCPUs (AMD EPYC).", "r²SCAN response to a field in VASP, 4 runs (114 to 116 atoms): 356 to 977 s each on 16 vCPUs (AMD EPYC, Intel Xeon).", "r²SCAN+rVV10 force constants in VASP, 3 runs (114 to 116 atoms): 516 to 598 s each on 16 vCPUs (AMD EPYC, Intel Xeon).", "r²SCAN+rVV10 elastic constants in VASP, 5 runs (114 to 116 atoms): 809 to 1,992 s each on 16 vCPUs (AMD EPYC, Intel Xeon).", "HSE06 levels in VASP, 4 runs (114 to 116 atoms): 58 to 84 s each on 16 vCPUs (AMD EPYC, Intel Xeon).", "r²SCAN optical spectrum in VASP, 4 runs (114 to 116 atoms): 276 to 293 s each on 16 vCPUs (AMD EPYC).", "r²SCAN+rVV10 force constants in VASP, with no result: 354 s on 16 vCPUs (AMD EPYC)."]}